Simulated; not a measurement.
{"formula": "Ba2LaCu4O8", "space_group": "Cmmm", "property": "relaxed structure and formation energy", "method": {"name": "r²SCAN", "program": "dft", "known_error": "On oxides and halides in our tests, it missed measured formation enthalpies by 0.07 eV per atom and volumes by 1% on average. Its competing phases and elements may have used any of our builds. Put on one zero, their energies agreed within 0.13 meV per atom in nine of ten, but about one magnetic run in fifty ended in another state."}, "notes": ["A learned potential took the relaxation's first steps, and DFT finished it. No distortion of lower symmetry was looked for, except any that an order of spins or orbitals brings, so the crystal may be unstable against one.", "The hull is built from a list of measured and predicted phases of these elements, in the same method. Most of those were relaxed by a learned potential and then loosely by DFT, which in a few left the potential's cell as it was.", "In our tests the cohesive energies of 22 transition metals missed by 0.4 eV per atom on average, and a compound carries its elements' errors in proportion.", "The states at the Fermi level are averaged over about 0.1 eV.", "A label such as Cu1 counts that element's sites, in the structure's order.", "The formation energy is relative to bcc Ba, double hcp La, fcc Cu and O₂ molecules.", "Our list of phases has no other structure of this formula, so none was compared.", "Without a U, r²SCAN can turn an insulating oxide or halide with moments into a metal.", "r²SCAN can give a metal moments that are too large, or that the real one lacks, and can choose the wrong order."], "values": {"formation_energy_eV_per_atom": -1.874, "energy_above_hull_meV_per_atom": 0, "cohesive_energy_eV_per_atom": 4.96, "band_gap_eV": 0.0, "states_at_fermi_level_per_eV_per_atom": 0.14, "unenhanced_sommerfeld_coefficient_mJ_per_K2_per_mol_of_atoms": 0.33, "density_g_per_cm3": 6.32, "volume_Å3_per_atom": 13.94, "magnetic_order": "antiferromagnetic", "kind_of_order_is_decided_in_this_method": true, "net_moment_μB_per_formula_unit": 0.0, "dimensions_of_bonding": 3, "is_polar": false, "nearest_neighbours_Å": {"Cu–O": 1.81, "La–O": 2.52, "Ba–O": 2.78}, "neighbours": {"Ba": "10 O at 2.78 to 2.96 Å", "La": "8 O at 2.52 Å [LaO₈ cube]", "Cu1": "4 O (1 at 1.81, 1 at 1.87 and 2 at 1.95 Å) [CuO₄ square, angles 86 to 94°]", "Cu2": "5 O (2 at 1.96, 2 at 1.98 and 1 at 2.21 Å) [CuO₅ square pyramid]", "O1 and O2": "2 Cu at 1.96 to 1.98 Å (166 to 168° apart), 2 La at 2.52 Å and 2 Ba at 2.90 to 2.93 Å", "O3": "3 Cu (1 at 1.87 and 2 at 1.95 Å) and 2 Ba at 2.96 Å", "O4": "2 Cu at 1.81 and 2.21 Å (180° apart) and 4 Ba at 2.78 Å"}, "shortest_distances_of_other_pairs_Å": {"Cu–Cu": 2.79, "La–Cu": 3.3, "Ba–Cu": 3.38, "Ba–La": 3.75, "Ba–Ba": 3.89, "La–La": 3.89}, "lowest_mixture_of_other_formulas": [{"formula": "Ba4La2Cu6O13", "space_group": "Fmmm", "share_of_atoms": 0.556, "formation_energy_eV_per_atom": -2.064, "structure_is_from": "the Materials Project"}, {"formula": "Ba2Cu3O6", "space_group": "P2/m", "share_of_atoms": 0.244, "formation_energy_eV_per_atom": -1.609, "structure_is_from": "Alexandria"}, {"formula": "LaCu2O4", "space_group": "C2/c", "share_of_atoms": 0.156, "formation_energy_eV_per_atom": -1.852, "structure_is_from": "the Materials Project"}, {"formula": "CuO", "space_group": "C2/c", "share_of_atoms": 0.044, "formation_energy_eV_per_atom": -0.771, "structure_is_from": "the Materials Project"}], "energy_above_that_mixture_meV_per_atom": -12}, "structure": {"cell": {"a": 3.891, "b": 27.331, "c": 3.931}, "sites": [["Ba", "4i", 0, 0.1371, 0], ["La", "2a", 0, 0, 0], ["Cu", "4j", 0, 0.2866, 0.5], ["Cu", "4j", 0, 0.4339, 0.5], ["O", "4i", 0, 0.4416, 0], ["O", "4j", 0, 0.0574, 0.5], ["O", "4j", 0, 0.2183, 0.5], ["O", "4j", 0, 0.3529, 0.5]], "relaxed_in": "r²SCAN", "before_relaxation": {"source": "a calculated one, made by putting other elements into a structure from the Materials Project or the Crystallography Open Database and relaxing it with the learned potential PET-OMat", "space_group": "Cmmm", "cell": {"a": 3.934, "b": 27.815, "c": 3.952}, "sites": [["Ba", "4i", 0, 0.1375, 0], ["La", "2a", 0, 0, 0], ["Cu", "4j", 0, 0.2866, 0.5], ["Cu", "4j", 0, 0.4339, 0.5], ["O", "4i", 0, 0.4428, 0], ["O", "4j", 0, 0.0563, 0.5], ["O", "4j", 0, 0.2187, 0.5], ["O", "4j", 0, 0.3529, 0.5]]}}, "notes_on_the_results": {"notes": ["Through its 10 O, Ba shares faces with 4 Ba, 1 La and 4 Cu, edges with 4 Cu, and corners with 4 Ba, 4 La and 2 Cu. Through its 8 O, La shares faces with 2 Ba, edges with 4 La and 8 Cu, and corners with 8 Ba. Through its 4 O, Cu1 shares edges with 4 Ba and 2 Cu, and corners with 2 Ba and 3 Cu (Cu–O–Cu 172 to 180°). Through its 5 O, Cu2 shares faces with 4 Ba, edges with 4 La, and corners with 5 Cu (Cu–O–Cu 166 to 180°).", "The relaxed crystal is itself among the listed phases, one built by analogy with a form of Ba₂PrCu₄O₈."]}, "run_times": {"relaxation_and_ground_state": ["The learned potential PET-MAD, first guess at the structure, which DFT may not use (15 atoms): 11 s on 4 vCPUs (AMD EPYC).", "r²SCAN single point, 9 runs (15 atoms): from 11 s (160 k-points, light settings) to 54 s (120 k-points, spin-polarised, light settings) on 4 vCPUs (AMD EPYC), summing to 4.4 min.", "r²SCAN single point, 6 runs: from 14 s (15 atoms, 585 k-points) to 44 s (30 atoms, 243 k-points, spin-polarised) on 16 vCPUs (AMD EPYC), summing to 2.5 min.", "r²SCAN relaxation, 4 runs (5 steps): from 18 s (15 atoms, 200 k-points) to 33 s (30 atoms, 100 k-points, spin-polarised) on 16 vCPUs (AMD EPYC), summing to 97 s.", "r²SCAN single point with band energies (30 atoms, 243 k-points, bands at 164 k-points, spin-polarised): 1.9 min on 16 vCPUs (AMD EPYC).", "Together these used 1.9 vCPU-hours."]}}